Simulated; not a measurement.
{"formula": "Rb2Mn(SeO4)2·6H2O", "space_group": "P2_1/c", "property": "refractive index and optical absorption", "method": {"name": "r²SCAN+U by independent particles, moved to HSE06's gap, without excitons, local fields, phonons or spin–orbit coupling", "program": "dft", "known_error": "We have no test on magnets, and in our tests on 54 other crystals with direct gaps over 1.2 eV, it missed the refractive index measured below the gap by 3% on average."}, "notes": ["In a magnet one shift for all transitions is crude, and those within an ion's own shell, which colour many such crystals, are missing.", "The onsets share the error of HSE06's gap. We have no test on such salts of divalent manganese, and in our tests on ten ionic halides without moments, to which it gave 4 to 6 eV, HSE06 was 1.1 to 2.6 eV narrower than the measured band gap.", "The remaining notes are on the crystal's structure and ground state.", "In our tests on oxides of divalent Mn or Ni, the gap in r²SCAN with a U was mostly too narrow, by up to 1.8 eV.", "r²SCAN+U can choose the wrong magnetic order, or give one to a crystal that really has none."], "caution": "Some of these results are doubtful; see the notes after them.", "structure": {"cell": {"a": 6.385, "b": 12.716, "c": 9.4, "beta": 104.86}, "sites": [["Rb", "4e", 0.3433, 0.156, 0.6364], ["Mn", "2a", 0, 0, 0], ["H", "4e", 0.0077, 0.6884, 0.6516], ["H", "4e", 0.0746, 0.5999, 0.7716], ["H", "4e", 0.1001, 0.1266, 0.2489], ["H", "4e", 0.321, 0.0907, 0.2165], ["H", "4e", 0.3348, 0.6432, 0.5243], ["H", "4e", 0.345, 0.5618, 0.4012], ["Se", "4e", 0.2711, 0.6357, 0.0931], ["O", "4e", 0.0221, 0.1152, 0.8262], ["O", "4e", 0.0392, 0.678, 0.1202], ["O", "4e", 0.1713, 0.1125, 0.1702], ["O", "4e", 0.2294, 0.5666, 0.9409], ["O", "4e", 0.3016, 0.5698, 0.4936], ["O", "4e", 0.3992, 0.5602, 0.2312], ["O", "4e", 0.4296, 0.7368, 0.0854]], "relaxed_in": "r²SCAN+U (U = 1.7 eV on Mn)", "starting_structure": "a calculated one from the Materials Project"}, "values": {"refractive_index_at_long_wavelengths": 1.54, "electronic_permittivity": 2.39, "refractive_index_at_589_nm": 1.56, "refractive_index_at_589_nm_by_polarisation": {"nearly perpendicular to the bc plane": 1.55, "along b": 1.56, "at 5° from c": 1.56}, "birefringence_at_long_wavelengths": 0.01, "birefringence_at_589_nm": 0.01, "abbe_number": 60, "onset_of_direct_absorption_at_1_per_μm_eV": 6.7, "onset_above_band_gap_eV": 2.49, "onset_of_direct_absorption_at_10_per_μm_eV": 7.25, "direct_absorption_at_589_nm_per_μm": 0, "efficiency_of_an_ideal_solar_cell_0.5_μm_thick_by_direct_absorption_percent": 0.0}, "measured": ["Measured: size of the birefringence 0.0164 (monoclinic Tutton's salt, single crystal, at 589 nm)."], "ground_state": {"method": "r²SCAN+U", "program": "dft", "energy_above_hull_meV_per_atom": 0, "magnetic_order": "ferromagnetic", "kind_of_order_is_decided_in_this_method": false}, "notes_on_the_results": {"notes": ["Every transition is moved up by 1.18 eV, which makes the least direct gap 4.24 eV, as in HSE06. The band gap in HSE06 is 4.20 eV, and without phonons nothing is absorbed between the two.", "The transition across r²SCAN+U's least direct gap, at Γ, is forbidden or nearly so: its Kane energy 2|p|²/m is under 0.01 eV. The first transition at that point whose mean Kane energy is 1 eV or more lies 2.80 eV higher.", "Direct absorption that is under 1 per μm, but can still matter in a thick piece, begins at the least direct gap of 4.24 eV.", "Some polarisation reaches 1 per μm at 5.85 eV, but from 5.91 to 6.66 eV none does, and only at 6.86 eV do they all. The first polarisation lies at 4° from c and the last at 22° from a, 58° apart. In between, the strongest absorption falls back to 0.05 per μm, at 6.00 eV.", "Up to 11 eV, the mean ε₂, smoothed by 0.1 eV, has peaks of 2.1 at 8.3 eV and 2.3 at 10.0 eV.", "A weaker band lies below the main absorption, and the onset at 1 per μm may be either's.", "The remaining notes are on the crystal's structure and ground state.", "The magnetic order is undecided, since the lowest states are too close to rank with confidence."]}, "run_times": {"this_property": ["HSE06 single point with band energies (62 atoms, 8 k-points, bands at 4 k-points, spin-polarised): 55 s on 32 vCPUs (AMD EPYC).", "r²SCAN+U single point with independent-particle optics (62 atoms, 48 k-points, 343 bands, k·p interpolation between the k-points, spin-polarised): 3.0 min on 16 vCPUs (AMD EPYC).", "r²SCAN+U single point with independent-particle optics (62 atoms, 48 k-points, 1 k-point for the optics, 102 empty bands, spin-polarised): 1.8 min on 16 vCPUs (AMD EPYC).", "Together these used 1.8 vCPU-hours."]}}